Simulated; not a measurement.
{"formula": "Ag3(PF6)F2", "space_group": "C222", "property": "second-order optical susceptibility", "method": {"name": "r²SCAN perturbation theory to third order, for the electrons at low frequency with the ions held, on the structure from r²SCAN+rVV10", "program": "The DFT code, with our own scripts for the figures over directions", "known_error": "In our tests on 17 crystals with gaps over 1.5 eV in r²SCAN, a main entry was typically 15% from the one measured with infrared light and at worst 3 times it, in NaNO₂, and small entries were far rougher."}, "notes": ["The response has local fields but no excitons, and keeps r²SCAN's own gap, which is about 1.8 eV on its k-mesh, though a mesh can miss the band edges.", "d is half of χ⁽²⁾, in Voigt's notation with x, y and z along a, b and c. Symmetry, and Kleinman's at low frequency, gives the entries that aren't listed, and all change sign in the inverted crystal.", "A powder's d is Kurtz and Perry's root mean square over orientations, which ignores phase matching. The largest d is a size, without its sign.", "Miller's ratio is the powder's d over the cube of the mean linear susceptibility.", "The remaining notes are on the crystal's structure and ground state.", "r²SCAN+rVV10 puts Cu's and Ag's filled d levels too high, so such a compound's gap is typically 1 to 2 eV too narrow, and can close."], "caution": "Some of these results are doubtful; see the notes after them.", "values": {"powder_d_pm_per_V": 0.19, "largest_d_with_pump_and_harmonic_polarised_alike_pm_per_V": 0.26, "light_polarised_for_that_d": "at θ = 55° from z and φ = 45° from x", "d_pm_per_V": {"d14": 0.23}, "refractive_indices_for_light_polarised": {"along a": 1.583, "along b": 1.574, "along c": 1.594}, "miller_ratio_pm_per_V": 0.056}, "structure": {"cell": {"a": 5.476, "b": 7.433, "c": 8.818}, "sites": [["Ag", "2a", 0, 0, 0], ["Ag", "4k", 0.25, 0.25, 0.7929], ["P", "2d", 0, 0, 0.5], ["F", "4g", 0, 0.2865, 0], ["F", "4h", 0, 0.2149, 0.5], ["F", "8l", 0.2099, -0.0032, 0.6307]], "relaxed_in": "r²SCAN+rVV10", "starting_structure": "a calculated one from the Alexandria database"}, "ground_state": {"method": "r²SCAN+rVV10", "program": "dft", "energy_above_hull_meV_per_atom": 115, "magnetic_order": "none"}, "notes_on_the_results": {"notes": ["A vibration at Γ is imaginary, at 55i cm⁻¹, so in r²SCAN+rVV10 the crystal would distort, unless zero-point motion or heat holds it. The values are for the structure as it stands.", "The remaining notes are on the crystal's structure and ground state.", "The crystal's relaxation moved far from the starting structure.", "The crystal's strongest bonds, judged by their lengths, formed layers before its relaxation, and now form a three-dimensional network."]}, "run_times": {"this_property": ["r²SCAN DFPT Raman tensors and χ⁽²⁾ with their ground state (12 atoms, 75 k-points, further k-points of its own for the field's response): 2.5 min on 16 vCPUs (AMD EPYC)."]}}